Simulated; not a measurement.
{"formula": "La2U2Se9", "space_group": "Pmma", "property": "electric field gradients and quadrupole couplings", "method": {"name": "r²SCAN+rVV10", "program": "dft", "known_error": "In our tests on 74 crystals, none a known magnet or with a U, 83 quadrupole couplings lay typically 10% from the measured ones, but small ones can be far off, and in four salts with nearly degenerate d orbitals Fe's Mössbauer splittings were mostly 1.6 to 3 times too large."}, "notes": ["The gradients are for atoms at rest. Vzz is the tensor's principal value of largest size. A coupling is the size of eQVzz/h, for the isotope's tabulated quadrupole moment Q (Stone, IAEA, INDC(NDS)-0833, 2021). A site's number counts its element's sites in the structure's order.", "Spin–orbit coupling is left out, which can move the gradients at and beside U. In our tests it moved some heavy elements' by next to nothing, and Bi's in Bi₂Se₃ by over half.", "The gradients are those of the magnetic state, whose order, uneven filling of the orbitals or slight distortion can give a site a gradient or an asymmetry that the structure's symmetry forbids. Where it makes a site's atoms differ, the largest is given. An NQR line leaves out the hyperfine field of that order, which would split it.", "The remaining notes are on the crystal's structure and ground state.", "A partly filled 5f shell has several states in r²SCAN, and a calculation can end in one that is up to 0.1 eV per atom above the lowest, with another gap and another ranking of the magnetic orders.", "The ground state's moments on uranium are the spins alone, without the orbital moments that spin–orbit coupling brings. The real moments on uranium, and their order, may be quite different, or they may vanish.", "r²SCAN puts the filled 5f levels of uranium too high and the empty ones too low, which can close a gap, and then makes its magnetic order unreliable.", "r²SCAN+rVV10 can give a metal moments that are too large, or that the real one lacks, and can choose the wrong order."], "caution": "The crystal's structure or ground state is in some doubt; see the notes after the results.", "values": {"sites": {"La1": {"Vzz_1e21_V_per_m2": 7.47, "asymmetry": 0.24, "Vzz_axis": "along c", "isotope": "139La", "quadrupole_coupling_size_MHz": 37.2, "highest_NQR_line_MHz": 7.93}, "La2": {"Vzz_1e21_V_per_m2": 7.59, "asymmetry": 0.78, "Vzz_axis": "along a", "isotope": "139La", "quadrupole_coupling_size_MHz": 37.8, "highest_NQR_line_MHz": 7.57}, "U": {"Vzz_1e21_V_per_m2": null}, "Se1": {"Vzz_1e21_V_per_m2": -4.07, "asymmetry": 0.27}, "Se2": {"Vzz_1e21_V_per_m2": 38.4, "asymmetry": 0.2}, "Se3": {"Vzz_1e21_V_per_m2": 5.71, "asymmetry": 0.67}, "Se4": {"Vzz_1e21_V_per_m2": 38.2, "asymmetry": 0.09}, "Se5": {"Vzz_1e21_V_per_m2": 38.2, "asymmetry": 0.06}}}, "structure": {"cell": {"a": 10.856, "b": 5.549, "c": 10.648}, "sites": [["La", "2e", 0.25, 0, 0.0707], ["La", "2e", 0.25, 0, 0.523], ["U", "4j", 0.0072, 0.5, 0.7512], ["Se", "2f", 0.25, 0.5, 0.1842], ["Se", "4g", 0, 0.2527, 0], ["Se", "4i", 0.0544, 0, 0.3089], ["Se", "4j", 0.1236, 0.5, 0.5], ["Se", "4k", 0.25, 0.2512, 0.786]], "relaxed_in": "r²SCAN+rVV10", "starting_structure": "a measured one from the Crystallography Open Database"}, "ground_state": {"method": "r²SCAN+rVV10", "program": "dft", "energy_above_hull_meV_per_atom": 4, "magnetic_order": "ferromagnetic", "kind_of_order_is_decided_in_this_method": false}, "notes_on_the_results": {"notes": ["In 10²¹ V/m², Vzz comes out as +9.05 (asymmetry 0.68) at U. That isn't given as a value, since the f shell may be partly filled, and this calculation can't be relied on for which of its orbitals are filled.", "At Se1, Se2, Se3, Se4 and Se5, a coarser mesh of k-points may change the gradient by up to a quarter, or by 0.04 × 10²¹ V/m² where it is small.", "The remaining notes are on the crystal's structure and ground state.", "The magnetic order is undecided, since the runs disagree on how the lowest states rank.", "The magnetic order is in doubt, since the runs that ranked the orders may have filled the orbitals differently.", "Spin–orbit coupling takes the ground state's density of states at the Fermi level from 0.20 to 0.26 per eV per atom."]}, "run_times": {"this_property": ["r²SCAN+rVV10 single point with electric field gradients, with its SCF unconverged, 4 runs (26 atoms, spin-polarised): from 7.7 min (90 k-points) to 19 min (160 k-points) on 16 vCPUs (AMD EPYC), summing to 51 min.", "r²SCAN+rVV10 single point with electric field gradients, 2 runs (26 atoms, spin-polarised): 12 min (90 k-points) and 24 min (160 k-points) on 32 vCPUs.", "Together these used 33 vCPU-hours."]}}